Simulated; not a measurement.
{"formula": "Sc4Mo2Al3C3", "space_group": "C2/c", "property": "plasma frequency and Fermi velocity", "method": {"name": "r²SCAN", "program": "The DFT code and BoltzTraP2 26.3.1", "known_error": "In our tests on 28 metals, its plasma frequencies missed the measured ones by 13% in the median and were mostly too high, most of all in the magnets Fe and FeSn, at 1.7 and 2.6 times the measured."}, "notes": ["BoltzTraP2 interpolated the bands from 1214 irreducible k-points. The sums over the Fermi surface are at 300 K, without spin–orbit coupling. The plasma frequency is Drude's, unscreened. All electrons are taken to have one mean free path λ, which isn't calculated. Correlations that make electrons heavier are left out."], "values": {"plasma_frequency_eV": 2.87, "rms_fermi_velocity_1e5_m_per_s": 3.43, "resistivity_times_mean_free_path_1e-16_ohm_m2": 22.3, "lowest_plasma_frequency_eV": 1.44, "highest_plasma_frequency_eV": 3.41, "resistivity_times_mean_free_path_along_best_axis_1e-16_ohm_m2": 15.9, "resistivity_times_mean_free_path_along_worst_axis_1e-16_ohm_m2": 71.5}, "structure": {"cell": {"a": 9.613, "b": 5.598, "c": 14.232, "beta": 103.43}, "sites": [["Sc", "8f", 0.1143, 0.0739, 0.0919], ["Sc", "8f", 0.2144, 0.0891, 0.4079], ["Mo", "8f", 0.0618, 0.4128, 0.9255], ["Al", "4e", 0, 0.859, 0.25], ["Al", "8f", 0.1389, 0.4444, 0.2482], ["C", "4c", 0.25, 0.25, 0], ["C", "8f", 0.0791, 0.2623, 0.5]], "relaxed_in": "r²SCAN", "starting_structure": "a calculated one from the Open Quantum Materials Database"}, "ground_state": {"method": "r²SCAN", "program": "dft", "energy_above_hull_meV_per_atom": 18, "magnetic_order": "none"}, "notes_on_the_results": {"notes": ["The plasma frequency is 3.41 eV along a, 3.33 along b and 1.44 normal to the ab plane, with a root mean square of 2.87. On their own k-mesh, these sums have 0.42 states per eV and atom at the Fermi level.", "The resistivity times λ is 15.9 × 10⁻¹⁶ Ω m² along a, 17.4 along b and 71.5 normal to the ab plane, with a harmonic mean of 22.3."]}, "run_times": {"this_property": ["r²SCAN single point with band energies, 8 runs (24 atoms, 144 k-points): from 41 s (bands at 164 k-points) to 1.9 min (bands at 607 k-points) on 16 vCPUs (Intel Xeon), summing to 10 min.", "BoltzTraP2, band interpolation and Boltzmann transport, 4 runs (24 atoms, 7 bands): from 2 s (61 irreducible k-points) to 7 s (1,214 irreducible k-points) on 4 vCPUs (Intel Xeon), summing to 15 s.", "Together these used 2.7 vCPU-hours."]}}